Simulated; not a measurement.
{"conductor": "Cu (fcc)", "grain_boundary": "asymmetric 35.4° boundary (1 -4 1)/(-11 -4 5) (Σ27)", "guest": "O", "series": ["One O atom in each repeat of the asymmetric 35.4° boundary (1 -4 1)/(-11 -4 5) (Σ27) of Cu (fcc)"], "method_of_the_energies": "Plane-wave PAW DFT in our DFT code, at 0 K, without vibrations or spin–orbit coupling. The periodic cell has 230 atoms, and two boundaries about 16 Å apart, which an inversion makes alike. r²SCAN relaxed its atoms (to 0.015 eV/Å, on a coarser mesh, and without the program's test for saddles) and its third vector. The energies are single points on a mesh of 24 k-points in the whole zone, in a single layer along the normal, with a Gaussian smearing of 0.15 eV extrapolated to none, and with the search for lower electronic states on. Those in PBEsol and RPBE are on r²SCAN's structures, scaled evenly to each method's own bulk volume. The plane waves fade out smoothly around 540 eV in r²SCAN, 510 eV in PBEsol and 510 eV in RPBE. The segregation energy is the cost of moving the guest to the boundary from the perfect crystal, so a negative one favours the boundary. In the perfect crystal the guest has the lowest of 3 forms that r²SCAN relaxed, in holes that a learned potential proposed or in an atom's place. That cell is fixed, and has 144 sites and 78 k-points. Any of the host's atoms that are gained or lost count at the bulk's energy. The clean boundary has the same cutoffs and k-points.", "method_of_the_resistance": "Landauer transmission at zero bias between two semi-infinite perfect crystals, from plane-wave PAW DFT in our DFT code, in r²SCAN, PBEsol and LAK (the meta-GGA of Lebeda, Aschebrock and Kümmel), all on one structure. The junction's potential comes from a slab of 332 atoms, with about 15 Å or more of each crystal, k-points that span 38 Å or more, a Gaussian smearing of 0.1 eV and no search for lower electronic states. Each crystal's potential comes from a bulk run of its own. The plane waves fade out smoothly around 540 eV in r²SCAN, 510 eV in PBEsol and 570 eV in LAK. The conductance per area, G, is averaged over the electrons' energies at 300 K, with the atoms at rest, and is summed over 72 inequivalent k-points in r²SCAN, on a fixed mesh of 14×10. With G₁ and G₂ the perfect crystals' ballistic conductances, the specific resistance is 1/G − (1/G₁ + 1/G₂)/2, a formula that takes the arriving electrons' directions to be randomised. 1 fΩ m² is 10⁻¹⁵ Ω m². The junction is one boundary of the periodic cell, cut midway to the next on each side, and not relaxed again. The program's second, refined self-consistent run was left out.", "structure_found_by": "The clean boundary is the lowest that r²SCAN relaxed after a search on learned potentials. The learned potential PET-MAD relaxed one O atom in each of 158 of the boundary's holes, which gave 91 unlike sites that lie within 4 Å of its plane and beside a disturbed atom. This series takes that potential's three lowest, and others spread evenly over its ranks. This one was number 48 from the lowest, and r²SCAN relaxed it, with no annealing. The guests repeat with the cell.", "tests": "For three lone O and C atoms at such boundaries in Ru and Cu, finer meshes at the boundary changed the segregation energy by at most 0.025 eV (2.5%). A finer sum over k-points, with 15 Å of each crystal in place of 11, changed the added resistance by at most 3% of itself. Thicker grains weren't tested with a guest. Without one, grains about 1.7 times as thick changed the resistance by 7% in MoSi2, by 4% in Cu and by under 2% in seven other conductors. On 15 ordered grain boundaries in 11 conductors, 25 Å of each crystal in the slab changed the resistance by at most 0.5%. As a second code, SIESTA with TBtrans repeated 21 of our smaller general boundaries and faults in PBEsol, on the same structures and by the same formula. Of those, 9 had guests, and all were drawn at random. Our DFT code's whole resistance differed from SIESTA's by a median 0.9%, and by at most 19%.", "lab_check": "We found no usable measurement of what a known amount of an impurity adds to a boundary's resistance. On elemental metals' clean boundaries this method missed its lab check, as in earlier studies, since real polycrystals resisted up to several times as much. These energies haven't been compared with measurements.", "geometry": {"chosen": "At random, from the boundaries with unlike planes on the two sides that fit a small periodic cell, are turned by over 15° and lie over 10° from a symmetric one, leaving out those near Σ3 to Σ11. It stands for a general boundary, but isn't a draw from a real film's.", "lower grain": {"plane": "(1 -4 1)", "along_x": "[1 0 -1]"}, "upper grain": {"plane": "(-11 -4 5)", "along_x": "[1 -4 -1]"}, "disorientation_deg": 35.4, "that_smallest_equivalent_rotation's_axis_from_the_boundary's_normal_deg": 18, "sigma": 27, "largest_strain_of_either_grain_in_the_plane_percent": 0.0, "r²SCAN_lattice_constants_A": [3.576, 3.576, 3.576]}, "guests_per_nm2": 1.23, "segregation_energy_eV": {"r²SCAN": -0.8, "PBEsol": -0.79, "RPBE": -0.69}, "resistance": {"r²SCAN": {"specific_resistance_fOhm_m2": 0.323, "conductance_per_fOhm_m2": 0.8284, "perfect_crystal's_ballistic_conductance_per_fOhm_m2": 1.13, "percent_of_channels_reflected": 26.7, "percent_that_must_reflect_for_want_of_a_channel_at_the_same_wavevector_of_this_cell": 3.0, "change_in_the_resistance_on_every_other_k_point_percent": 0.9}, "PBEsol": {"specific_resistance_fOhm_m2": 0.321, "conductance_per_fOhm_m2": 0.8314, "perfect_crystal's_ballistic_conductance_per_fOhm_m2": 1.13, "percent_of_channels_reflected": 26.6, "percent_that_must_reflect_for_want_of_a_channel_at_the_same_wavevector_of_this_cell": 3.0, "change_in_the_resistance_on_every_other_k_point_percent": 0.6}, "LAK": {"specific_resistance_fOhm_m2": 0.329, "conductance_per_fOhm_m2": 0.8228, "perfect_crystal's_ballistic_conductance_per_fOhm_m2": 1.13, "percent_of_channels_reflected": 27.1, "percent_that_must_reflect_for_want_of_a_channel_at_the_same_wavevector_of_this_cell": 3.0, "change_in_the_resistance_on_every_other_k_point_percent": 0.9}}, "its_range_across_methods_as_percent_of_their_mean": 2.7, "resistivity_that_one_such_boundary_across_a_line_every_10_nm_would_add_uOhm_cm": {"r²SCAN": 3.23, "PBEsol": 3.21, "LAK": 3.29}, "the_clean_boundary": {"r²SCAN_energy_J_m2": 1.03, "specific_resistance_fOhm_m2": {"r²SCAN": 0.167, "PBEsol": 0.168, "LAK": 0.171}}, "added_resistance": {"fOhm_m2": {"r²SCAN": 0.156, "PBEsol": 0.153, "LAK": 0.158}, "as_percent_of_the_clean": {"r²SCAN": 93.3, "PBEsol": 91.2, "LAK": 92.3}, "agreement": "Every method has the resistance rise.", "fOhm_m2_on_every_other_k_point": {"r²SCAN": 0.159, "PBEsol": 0.156, "LAK": 0.162}}, "the_boundary": {"about": "In r²SCAN, against the perfect crystal with as many atoms. An atom is disturbed if its dozen or so nearest neighbours lie, as a root mean square, over 0.25 Å from their places on either side. Those counts, the distances and the holes are of the host's atoms alone. A guest's neighbours reach to 1.25 times its shortest bond to another element, allowing for the atoms' sizes.", "guests": [{"height_over_the_boundary's_plane_A": 1.8, "neighbours_A": [["Cu", 1.98], ["Cu", 1.99], ["Cu", 2.02], ["Cu", 2.07], ["Cu", 2.16]], "Voronoi_volume_A3": 9.5, "Bader_charge_e": -1.1}], "the_guest_in_the_bulk": {"sort": "an added atom", "neighbours_A": [["Cu", 1.96], ["Cu", 1.96], ["Cu", 1.97], ["Cu", 1.97], ["Cu", 1.97], ["Cu", 1.97]], "Voronoi_volume_A3": 7.6, "Bader_charge_e": -1.17}, "farthest_that_a_host_atom_moved_A": 1.48, "with_the_guests": {"repeat's_area_A2": 81.4, "excess_volume_A3_per_A2": 0.41, "disturbed_atoms_per_nm2": 47.9, "thickness_of_their_layer_A": 6.6, "change_in_pairs_within_3.05_A_per_nm2": {"Cu–Cu": -22.1}, "shortest_distances_A": {"Cu–Cu": {"here": 2.28, "in_the_bulk": 2.53}}, "roomiest_hole's_distance_to_its_atoms_A": {"here": 2.03, "in_the_bulk": 1.79}}, "clean": {"repeat's_area_A2": 81.4, "excess_volume_A3_per_A2": 0.3, "disturbed_atoms_per_nm2": 46.7, "thickness_of_their_layer_A": 6.3, "change_in_pairs_within_3.05_A_per_nm2": {"Cu–Cu": -11.1}, "shortest_distances_A": {"Cu–Cu": {"here": 2.29, "in_the_bulk": 2.53}}, "roomiest_hole's_distance_to_its_atoms_A": {"here": 1.98, "in_the_bulk": 1.79}}}, "structure": {"repeat_in_the_plane_A": [[7.5851, 0.0, 0.0], [2.5284, 10.727, 0.0]], "lower_crystal": {"fills_the_heights_below_A": -0.211, "vectors_A": [[-2.5284, 0.0, 0.0], [0.0, -10.727, 0.0], [1.2642, -4.1716, 0.4214]], "atoms_A": [["Cu", 3.793, 10.727, 0.0]]}, "atoms_between_A": [["Cu", 6.318, 0.002, -0.005], ["Cu", 3.793, 0.0, 0.0], ["Cu", 1.268, -0.002, 0.005], ["Cu", 7.583, 6.552, 0.408], ["Cu", 5.042, 6.552, 0.423], ["Cu", 2.513, 6.558, 0.425], ["Cu", 3.812, 2.383, 0.845], ["Cu", 6.341, 2.382, 0.852], ["Cu", 1.288, 2.386, 0.865], ["Cu", 2.509, 8.942, 1.255], ["Cu", 7.577, 8.944, 1.263], ["Cu", 5.04, 8.937, 1.28], ["Cu", 6.333, 4.743, 1.678], ["Cu", 3.795, 4.754, 1.679], ["Cu", 1.252, 4.759, 1.683], ["Cu", 7.599, 0.596, 2.105], ["Cu", 5.069, 0.596, 2.111], ["Cu", 2.552, 0.604, 2.113], ["Cu", 6.33, 7.129, 2.474], ["Cu", 3.739, 7.14, 2.517], ["Cu", 8.835, 7.15, 2.535], ["Cu", 5.073, 2.96, 2.972], ["Cu", 7.628, 2.968, 2.995], ["Cu", 2.577, 2.984, 3.006], ["Cu", 6.323, 9.57, 3.377], ["Cu", 3.756, 9.548, 3.386], ["Cu", 8.85, 9.525, 3.391], ["Cu", 2.474, 5.339, 3.742], ["Cu", 5.062, 5.318, 3.753], ["Cu", 7.558, 5.339, 3.813], ["Cu", 1.346, 1.189, 4.201], ["Cu", 6.353, 1.138, 4.207], ["Cu", 3.849, 1.201, 4.281], ["Cu", 5.062, 7.757, 4.436], ["Cu", 7.56, 7.736, 4.597], ["Cu", 2.467, 7.81, 4.759], ["Cu", 6.305, 3.534, 5.055], ["Cu", 1.349, 3.612, 5.159], ["Cu", 3.868, 3.565, 5.258], ["Cu", 5.025, 10.163, 5.498], ["Cu", 7.583, 10.003, 5.522], ["Cu", 2.537, 10.112, 5.586], ["Cu", 3.711, 5.974, 5.635], ["Cu", 6.281, 6.092, 5.901], ["Cu", 8.753, 5.943, 5.917], ["Cu", 7.734, 1.795, 6.156], ["Cu", 5.214, 1.527, 6.39], ["Cu", 2.712, 1.827, 6.496], ["Cu", 4.749, 8.03, 6.697], ["Cu", 7.899, 8.072, 7.054], ["Cu", 7.261, 4.167, 7.142], ["Cu", 2.412, 4.36, 7.47], ["Cu", 2.626, 7.092, 7.496], ["Cu", 6.17, 9.916, 7.635], ["Cu", 4.71, 5.581, 7.643], ["Cu", 1.325, 0.3, 7.698], ["Cu", 8.758, 10.276, 7.722], ["Cu", 4.656, 3.262, 7.957], ["Cu", 6.795, 2.012, 8.236], ["Cu", 8.166, 6.036, 8.4], ["Cu", 6.076, 7.422, 8.613], ["Cu", 4.017, 8.803, 8.796], ["Cu", 4.675, 1.008, 8.948], ["Cu", 2.562, 2.262, 8.962], ["O", 2.623, 10.198, 9.062], ["Cu", 8.22, 3.688, 9.314], ["Cu", 6.113, 5.004, 9.435], ["Cu", 9.321, 7.898, 9.622], ["Cu", 3.881, 6.512, 9.632], ["Cu", 7.291, 9.274, 9.739], ["Cu", 5.244, 10.66, 9.956], ["Cu", 0.566, 1.291, 10.125], ["Cu", 3.858, 4.093, 10.204], ["Cu", 5.978, 2.724, 10.324], ["Cu", 1.81, 5.497, 10.497], ["Cu", 7.307, 6.866, 10.678], ["Cu", 5.221, 8.258, 10.863], ["Cu", 3.067, 9.637, 11.004], ["Cu", 5.974, 0.327, 11.057], ["Cu", 3.881, 1.732, 11.201], ["Cu", 1.826, 3.076, 11.351], ["Cu", 7.316, 4.48, 11.544], ["Cu", 5.182, 5.846, 11.63], ["Cu", 3.043, 7.281, 11.796], ["Cu", 8.518, 8.664, 11.91], ["Cu", 6.447, 10.051, 12.061], ["Cu", 1.815, 0.701, 12.219], ["Cu", 7.286, 2.092, 12.353], ["Cu", 5.149, 3.504, 12.487], ["Cu", 3.061, 4.874, 12.579], ["Cu", 8.55, 6.27, 12.782], ["Cu", 6.44, 7.646, 12.934], ["Cu", 4.329, 9.055, 13.062], ["Cu", 9.791, 10.445, 13.182], ["Cu", 5.162, 1.118, 13.321], ["Cu", 3.062, 2.497, 13.476], ["Cu", 0.971, 3.879, 13.621], ["Cu", 6.436, 5.271, 13.757], ["Cu", 4.319, 6.658, 13.881], ["Cu", 2.213, 8.066, 14.034], ["Cu", 7.691, 9.451, 14.175], ["Cu", 3.067, 0.114, 14.32], ["Cu", 0.956, 1.5, 14.463], ["Cu", 6.433, 2.898, 14.592], ["Cu", 4.318, 4.288, 14.73], ["Cu", 2.223, 5.674, 14.868], ["Cu", 7.7, 7.064, 15.02], ["Cu", 5.583, 8.456, 15.16], ["Cu", 3.48, 9.85, 15.301], ["Cu", 6.43, 0.514, 15.429], ["Cu", 4.328, 1.906, 15.58], ["Cu", 2.218, 3.292, 15.724], ["Cu", 7.699, 4.683, 15.861], ["Cu", 5.59, 6.072, 15.998], ["Cu", 3.482, 7.464, 16.136], ["Cu", 8.956, 8.859, 16.277], ["Cu", 6.853, 10.247, 16.42]], "upper_crystal": {"fills_the_heights_above_A": 16.491, "vectors_A": [[7.5851, 0.0, 0.0], [2.5284, 10.727, 0.0], [-2.107, 1.3905, 0.1405]], "atoms_A": [["Cu", 4.325, -0.48, 16.42]]}}, "run_times": ["relaxations of the guest in the boundary's holes, on the learned potential PET-MAD (230 atoms): 1,070 s on 32 vCPUs (AMD EPYC).", "r²SCAN relaxation of the boundary with its guest, in our DFT code (230 atoms): 17 s on one H200.", "r²SCAN single points of the grains' perfect crystals, in our DFT code, 2 runs (1 atoms): 10 to 14 s each on one H200.", "r²SCAN relaxation of the clean boundary, in our DFT code (228 atoms): 11 s on one H200.", "relaxations of the guest in the perfect crystal's holes, on the learned potential PET-MAD (145 atoms): 118 s on 16 vCPUs (AMD EPYC).", "r²SCAN relaxation of the guest in the perfect crystal, in our DFT code, 3 runs (144 to 145 atoms): 145 to 305 s each on 16 vCPUs (AMD EPYC).", "r²SCAN single point of the perfect supercell, in our DFT code (144 atoms): 45 s on 16 vCPUs (AMD EPYC).", "r²SCAN single point of the guest in the perfect crystal, in our DFT code (145 atoms): 108 s on one H200.", "r²SCAN single point of the perfect supercell, in our DFT code (144 atoms): 127 s on one H200.", "PBEsol relaxation of the bulk, in our DFT code (1 atoms): 6 s on 16 vCPUs (AMD EPYC).", "PBEsol single point of the guest in the perfect crystal, in our DFT code (145 atoms): 56 s on one H200.", "PBEsol single point of the perfect supercell, in our DFT code (144 atoms): 35 s on one H200.", "RPBE relaxation of the bulk, in our DFT code (1 atoms): 6 s on 16 vCPUs (AMD EPYC).", "RPBE single point of the guest in the perfect crystal, in our DFT code (145 atoms): 69 s on one H200.", "RPBE single point of the perfect supercell, in our DFT code (144 atoms): 41 s on one H200.", "r²SCAN single point of the bicrystal with its guests, in our DFT code (230 atoms): 86 s on one H100.", "PBEsol single point of the bicrystal with its guests, in our DFT code (230 atoms): 73 s on one H200.", "PBEsol single points of the grains' perfect crystals, in our DFT code (1 atoms): 10 s on one H200.", "RPBE single point of the bicrystal with its guests, in our DFT code (230 atoms): 44 s on one H200.", "RPBE single points of the grains' perfect crystals, in our DFT code (1 atoms): 10 s on one H200.", "r²SCAN single point of the bicrystal, in our DFT code (228 atoms): 74 s on one H200.", "PBEsol single point of the bicrystal, in our DFT code (228 atoms): 44 s on one H200.", "RPBE single point of the bicrystal, in our DFT code (228 atoms): 41 s on one H200.", "r²SCAN transmission in our DFT code, 2 runs (331 to 332 atoms): 204 to 210 s each on one H200.", "PBEsol transmission in our DFT code, 2 runs (331 to 332 atoms): 165 to 188 s each on one H200.", "LAK transmission in our DFT code, 2 runs (331 to 332 atoms): 230 to 272 s each on one H200.", "r²SCAN relaxation of the boundary with its guests taken out again, in our DFT code (228 atoms): 25 s on one H200."]}